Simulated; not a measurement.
{"molecule": "MoCpMe2", "what": "The cross section and rate for the ionisation of (cyclopentadienyl)dimethylmolybdenum by electrons, with its polarisability, in the gas", "formula": "C7H11Mo", "ligands": {"Cp": "cyclopentadienyl", "Me": "methyl"}, "about": "Each species is calculated as one molecule in vacuum, in its lowest form found. Molecules are chosen to fill series, and some have never been made.", "series": ["The ions of MCpMe2, in the gas", "The ions of MoCpX2, in the gas", "The ions of MoCpₙMe2, in the gas", "The ions of MoCp₃₋ₙMeₙ, in the gas", "The ions of MoCpMeₙ, in the gas"], "method": {"structure": "The lowest form found of the neutral, a quartet, from starts that the learned potential OrbMol-v2 proposed. It was relaxed in ωB97X-D3(BJ), in PySCF.", "cross_section": "The binary-encounter-Bethe (BEB) model of Kim and Rudd (Phys. Rev. A 50, 3954), a formula with no fitted constant, on the binding and kinetic energies of Hartree–Fock orbitals from PySCF 2.15.1. Those are in def2-TZVP. The level with the largest share (74%) of the orbital that ωB97X-D3(BJ)'s ion lacks is moved to ωB97M-V's vertical ionisation energy, as is any that lies above that, and the others keep Hartree–Fock's energies, which are often too deep. The rates depend strongly on those levels, so they're rougher than the peak. It's the total over all the ions that a collision gives, but leaves out excitation followed by autoionisation. Orbitals of like energies are listed together. Atoms beyond Ne have that basis uncontracted, and SBKJC core potentials, after Huo and Kim (Chem. Phys. Lett. 319, 576). Ionisation from those cores is left out.", "on_G₀W₀'s_levels": "The same sum, on ωB97X-D3(BJ)'s orbitals in that basis, with their binding energies from PySCF's G₀W₀ (density-fitted, by analytic continuation), and with no level moved. Each estimates a band of the photoelectron spectrum, without spin–orbit coupling, though beyond about 20 eV a real band often breaks up into satellites. Levels that DFT puts deeper than 40 eV only keep DFT's energies, and are marked so. A level's make-up is Löwdin's, in the free atoms' orbitals. Each spin has levels of its own, which only roughly stand for the ion's multiplets.", "dipole_and_polarisability": "ωB97M-V without its VV10 term, in PySCF, with all electrons in x2c-TZVPPall and diffuse functions. The polarisability is the electronic part alone, from the dipole in small static fields."}, "checks_against_measurements": ["On 1 measured peak cross section of a transition metal's compound, BEB on Hartree–Fock's levels is off by 0.30 Å² (2.0%), but that is too few to judge. BEB on G₀W₀'s levels is off by 9.7%.", "The rates, and the cross sections away from the peak, aren't checked.", "On 23 measured first photoelectron bands of transition metals' compounds (mostly closed shells), G₀W₀ is off by a mean of 0.25 eV (2.6%) and at most 0.7 eV, which passes the limit of 5% that was set beforehand. Their deeper levels aren't checked.", "On 16 measured polarisabilities (of hydrides, halides, three metallocenes and OsO4), ωB97M-V is off by a mean of 0.31 Å³ (3.6%), which passes the limit of 6% that was set beforehand, as do its trends. It had no case like this one, so this counts as unchecked."], "doubts": ["Some of these results are doubtful; see the notes after them."], "vertical_ionisation_energy_eV": {"ωB97M-V": 6.97, "PBE0-D3(BJ)": 6.9, "r²SCAN-D4": 6.77, "B2GP-PLYP-D3(BJ)": 6.85, "CCSD(T)": 6.98}, "Hartree–Fock_orbitals_[binding_eV,kinetic_eV,electrons]": [[8.4, 36.9, 1, "moved to the ionisation energy"], [9.0, 31.3, 2], [10.1, 30.8, 2], [10.3, 32.6, 1], [10.4, 49.3, 2], [10.8, 33.7, 1], [11.5, 35.7, 1], [11.6, 46.2, 1], [13.4, 25.6, 3], [13.7, 27.5, 1], [13.9, 23.9, 3], [14.4, 25.5, 1], [15.0, 36.6, 4], [15.4, 26.8, 2], [15.8, 33.9, 4], [20.0, 26.1, 2], [20.8, 35.8, 4], [23.7, 32.7, 4], [26.9, 41.3, 4], [32.6, 38.7, 2], [47.1, 51.0, 2], [48.3, 49.7, 1], [53.0, 49.8, 3], [79.6, 33.2, 1], [83.7, 32.6, 1], [305.7, 435.9, 14]], "BEB_cross_section_Å²": {"8 eV": 0.146, "10 eV": 0.596, "12 eV": 1.81, "15 eV": 4.13, "20 eV": 8.91, "30 eV": 15.6, "50 eV": 21.0, "70 eV": 22.0, "100 eV": 21.3, "200 eV": 16.8, "500 eV": 9.84, "1000 eV": 5.96}, "its_peak": {"eV": 72, "Å²": 22.0}, "BEB_rate_coefficient_for_Maxwellian_electrons_m³_per_s": {"kT = 2 eV": {"value": 1e-15, "with_the_methods'_highest_and_lowest_ionisation_energies": [1e-15, 1.1e-15]}, "kT = 3 eV": {"value": 6.3e-15, "with_the_methods'_highest_and_lowest_ionisation_energies": [6.3e-15, 6.5e-15]}, "kT = 5 eV": {"value": 3.5e-14, "with_the_methods'_highest_and_lowest_ionisation_energies": [3.5e-14, 3.5e-14]}, "kT = 10 eV": {"value": 1.6e-13, "with_the_methods'_highest_and_lowest_ionisation_energies": [1.6e-13, 1.6e-13]}}, "on_G₀W₀'s_levels": {"G₀W₀_levels_[binding_eV,kinetic_eV,electrons,make-up]": [[7.0, 46.2, 1, "58% Mo 4d, 29% C 2p"], [8.0, 50.7, 1, "85% Mo 4d"], [8.2, 44.4, 1, "69% Mo 4d"], [8.5, 33.6, 1, "88% C 2p"], [8.7, 33.6, 1, "88% C 2p"], [9.0, 32.0, 1, "75% C 2p"], [9.7, 40.3, 1, "47% C 2p, 46% Mo 4d"], [9.8, 32.9, 1, "82% C 2p"], [10.1, 34.6, 2, "70% C 2p, 26% Mo 4d"], [10.6, 36.7, 1, "59% C 2p, 36% Mo 4d"], [12.6, 26.4, 4, "57% C 2p, 38% H 1s"], [13.0, 24.6, 3, "57% C 2p, 37% H 1s"], [13.3, 25.2, 1, "55% C 2p, 33% H 1s"], [13.7, 37.1, 4, "78% C 2p"], [13.8, 27.4, 2, "88% C 2p"], [14.3, 34.6, 4, "69% C 2p, 26% H 1s"], [18.1, 26.5, 2, "55% C 2p, 29% H 1s"], [18.5, 36.6, 4, "48% C 2p, 25% C 2s"], [20.6, 33.6, 4, "51% C 2s, 42% H 1s"], [23.1, 42.1, 4, "55% C 2s, 29% C 2p"], [27.5, 39.3, 2, "62% C 2s, 24% C 2p"], [43.5, 50.6, 2, "98% Mo 4p", "DFT's"], [44.2, 49.7, 1, "96% Mo 4p", "DFT's"], [46.0, 50.0, 3, "98% Mo 4p", "DFT's"], [71.1, 33.3, 1, "96% Mo 4s", "DFT's"], [73.0, 33.1, 1, "96% Mo 4s", "DFT's"], [279.7, 435.5, 14, "99% C 1s", "DFT's"]], "BEB_cross_section_Å²": {"8 eV": 0.112, "10 eV": 1.06, "12 eV": 2.71, "15 eV": 5.91, "20 eV": 11.5, "30 eV": 19.2, "50 eV": 24.8, "70 eV": 25.7, "100 eV": 24.6, "200 eV": 19.2, "500 eV": 11.1, "1000 eV": 6.69}, "its_peak": {"eV": 68, "Å²": 25.7}, "BEB_rate_coefficient_for_Maxwellian_electrons_m³_per_s": {"kT = 2 eV": 1.5e-15, "kT = 3 eV": 8.8e-15, "kT = 5 eV": 4.6e-14, "kT = 10 eV": 2e-13}, "agreement": "Its first level, at 7.04 eV, is 1% above ωB97M-V's vertical ionisation energy. Its peak is 16% above that on Hartree–Fock's levels, and its rate at kT = 3 eV is 40% above theirs."}, "in_ωB97M-V": {"dipole_moment_D": 3.0, "mean_polarisability_Å³": 18.2}, "atoms_in_ωB97X-D3(BJ)_Å": "Mo 0.000 0.000 0.000; C 1.115 2.082 -0.366; C 0.224 1.891 -1.441; C -1.108 1.860 -0.906; C -1.039 2.100 0.492; C 0.337 2.170 0.838; H 2.202 2.126 -0.427; H 0.494 1.759 -2.488; H -2.022 1.732 -1.489; H -1.882 2.148 1.181; H 0.737 2.324 1.841; C -1.125 -1.421 1.158; H -1.558 -2.197 0.498; H -1.950 -0.990 1.754; H -0.454 -1.958 1.856; C 1.270 -1.547 -0.787; H 1.780 -2.079 0.039; H 0.664 -2.313 -1.309; H 2.046 -1.197 -1.490", "notes_on_the_results": {"doubts": ["The doublet of MoCpMe2 lies too close to its quartet to be sure of its spin."]}, "run_times": ["ωB97X-D3(BJ) relaxations of a neutral species, with its vibrations, and its single points in four functionals and with spin–orbit coupling, and its ions at that structure, its Hartree–Fock orbitals and its dipole in small fields, in PySCF (19 atoms): 2,876 s on 8 vCPUs (AMD EPYC).", "ωB97X-D3(BJ) single points of a neutral and its cation, with the neutral's Hartree–Fock orbitals and G0W0 levels, in PySCF (19 atoms): 242 s on 8 vCPUs (AMD EPYC)."]}